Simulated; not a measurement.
{"formula": "La2RuGa6", "space_group": "Fm-3m", "property": "relaxed structure and formation energy", "method": {"name": "r²SCAN", "program": "dft", "known_error": "On alloys and other crystals with few anions or none in our tests, it missed measured formation enthalpies by 0.05 eV per atom and volumes by 1.5% on average. Its competing phases and elements may have used any of our builds. Put on one zero, their energies agreed within 0.13 meV per atom in nine of ten, but about one magnetic run in fifty ended in another state."}, "notes": ["A learned potential took the relaxation's first steps, and DFT finished it. No distortion of lower symmetry was looked for, except any that an order of spins or orbitals brings, so the crystal may be unstable against one.", "The hull is built from a list of measured and predicted phases of these elements, in the same method. Most of those were relaxed by a learned potential and then loosely by DFT, which in a few left the potential's cell as it was.", "In our tests the cohesive energies of 22 transition metals missed by 0.4 eV per atom on average, and a compound carries its elements' errors in proportion.", "The states at the Fermi level are averaged over about 0.1 eV.", "The formation energy is relative to double hcp La, hcp Ru and α-Ga.", "Our list of phases has no other structure of this formula, so none was compared."], "values": {"formation_energy_eV_per_atom": -0.654, "energy_above_hull_meV_per_atom": 39, "cohesive_energy_eV_per_atom": 4.12, "band_gap_eV": 0.0, "states_at_fermi_level_per_eV_per_atom": 0.64, "unenhanced_sommerfeld_coefficient_mJ_per_K2_per_mol_of_atoms": 1.5, "density_g_per_cm3": 7.37, "volume_Å3_per_atom": 19.95, "magnetic_order": "none", "dimensions_of_bonding": 3, "is_polar": false, "nearest_neighbours_Å": {"Ru–Ga": 2.55, "La–Ga": 3.18}, "neighbours": {"La": "12 Ga at 3.18 Å [cuboctahedron]", "Ru": "6 Ga at 2.55 Å [octahedron]", "Ga": "1 Ru at 2.55 Å, 4 Ga at 2.73 Å and 4 La at 3.18 Å"}, "shortest_distances_of_other_pairs_Å": {"La–Ru": 3.88}, "lowest_mixture_of_other_formulas": [{"formula": "LaGa2", "space_group": "P6/mmm", "share_of_atoms": 0.667, "formation_energy_eV_per_atom": -0.819, "structure_is_from": "the Materials Project"}, {"formula": "RuGa2", "space_group": "Fddd", "share_of_atoms": 0.333, "formation_energy_eV_per_atom": -0.439, "structure_is_from": "the Materials Project"}], "energy_above_that_mixture_meV_per_atom": 39}, "structure": {"cell": {"a": 8.955}, "sites": [["La", "8c", 0.25, 0.25, 0.25], ["Ru", "4a", 0, 0, 0], ["Ga", "24e", 0.2847, 0, 0]], "relaxed_in": "r²SCAN", "before_relaxation": {"source": "a calculated one from the Alexandria database", "space_group": "Fm-3m", "cell": {"a": 9.002}, "sites": [["La", "8c", 0.25, 0.25, 0.25], ["Ru", "4a", 0, 0, 0], ["Ga", "24e", 0.2831, 0, 0]]}}, "notes_on_the_results": {"notes": ["The relaxed crystal is itself among the listed phases, one from Alexandria.", "No lower state came from starting with parallel or opposed spins. The first, coarse run had moments, which died in the relaxation."]}, "run_times": {"relaxation_and_ground_state": ["The learned potential PET-MAD, first guess at the structure, which DFT may not use (9 atoms): 14 s on 4 vCPUs (Intel Xeon).", "r²SCAN single point, 7 runs: from 6 s (9 atoms, 6×6×6 k-mesh, light settings) to 23 s (18 atoms, 108 k-points, spin-polarised, light settings) on 4 vCPUs (AMD EPYC), summing to 84 s.", "r²SCAN single point (18 atoms, 108 k-points, spin-polarised, light settings): 9 s on 16 vCPUs (AMD EPYC).", "r²SCAN relaxation, 2 runs (9 atoms, 6×6×6 k-mesh, spin-polarised, 4 steps): 9 to 10 s each on 16 vCPUs (AMD EPYC).", "r²SCAN single point with band energies (9 atoms, 7×7×7 k-mesh, bands at 68 k-points): 12 s on 4 vCPUs (AMD EPYC).", "Together these used 15 vCPU-minutes."]}}